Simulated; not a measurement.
{"formula": "RbLiHfF6", "space_group": "P-31c", "property": "electric field gradients and quadrupole couplings", "method": {"name": "r²SCAN", "program": "dft", "known_error": "In our tests on 74 crystals, 83 quadrupole couplings of various elements lay typically 10% from the measured ones, and within 25% four times in five, though small ones can be far off."}, "notes": ["The gradients are for atoms at rest. Vzz is the tensor's principal value of largest size. A coupling is the size of eQVzz/h, for the isotope's tabulated quadrupole moment Q (Stone, IAEA, INDC(NDS)-0833, 2021).", "Spin–orbit coupling is left out, which can move the gradients at and beside Hf. In our tests it moved some heavy elements' by next to nothing, and Bi's in Bi₂Se₃ by over half.", "The remaining notes are on the crystal's structure and ground state.", "The gap of a halide in r²SCAN is typically 25 to 35% too narrow, by our tests."], "values": {"sites": {"Rb": {"Vzz_1e21_V_per_m2": -3.69, "asymmetry": 0.0, "isotope": "87Rb", "quadrupole_coupling_size_MHz": 11.9, "highest_NQR_line_MHz": 5.95}, "Li": {"Vzz_1e21_V_per_m2": -0.058, "asymmetry": 0.0, "Vzz_axis": "along c", "isotope": "7Li", "quadrupole_coupling_size_MHz": 0.056, "highest_NQR_line_MHz": 0.028}, "Hf": {"Vzz_1e21_V_per_m2": 3.48, "asymmetry": 0.0, "isotope": "177Hf", "quadrupole_coupling_size_MHz": 284, "highest_NQR_line_MHz": 60.8}, "F": {"Vzz_1e21_V_per_m2": 2.49, "asymmetry": 0.18}}}, "structure": {"cell": {"a": 5.392, "c": 12.181}, "sites": [["Rb", "2b", 0, 0, 0], ["Li", "2c", "1/3", "2/3", 0.25], ["Hf", "2d", "2/3", "1/3", 0.25], ["F", "12i", 0.0053, 0.3859, 0.6574]], "relaxed_in": "r²SCAN", "starting_structure": "a calculated one from the Alexandria database"}, "ground_state": {"method": "r²SCAN", "program": "dft", "energy_above_hull_meV_per_atom": 29, "magnetic_order": "none"}, "run_times": {"this_property": ["r²SCAN single point with electric field gradients (18 atoms, 147 k-points): 17 s on 4 vCPUs (Intel Xeon)."]}}